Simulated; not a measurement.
{"formula": "Ag2ReBr6", "space_group": "R-3", "property": "relaxed structure and formation energy", "method": {"name": "r²SCAN+rVV10", "program": "our DFT code", "known_error": "On layered crystals in our tests, it missed measured formation enthalpies by 0.08 eV per atom and volumes by 1.9% on average. Its competing phases and elements may have used any of our builds. Put on one zero, their energies agreed within 0.13 meV per atom in nine of ten, but about one magnetic run in fifty ended in another state."}, "notes": ["A learned potential took the relaxation's first steps, and DFT finished it. No distortion of lower symmetry was looked for, except any that an order of spins or orbitals brings, so the crystal may be unstable against one.", "The values with spin–orbit coupling rest on a further run, with no atom moved and the spins started along c. All the others leave it out. In our tests on six compounds, our DFT code and VASP differed by 0.01 eV per atom on average in the coupling's effect on the formation energy.", "The hull is built from a list of measured and predicted phases of these elements, in the same method. Most of those were relaxed by a learned potential and then loosely by DFT, which in a few left the potential's cell as it was.", "In our tests the cohesive energies of 22 transition metals missed by 0.4 eV per atom on average, and a compound carries its elements' errors in proportion.", "The formation energy is relative to fcc Ag, hcp Re and solid Br₂.", "Our list of phases has no other structure of this formula, so none was compared.", "Its gap is called direct or indirect in the zone of the magnetic cell, which is twice as large as the crystal's primitive cell and folds its bands.", "Without a U, the gap in r²SCAN+rVV10 of a compound with moments on an open d shell can be several times too narrow.", "With spin–orbit coupling a gap in r²SCAN+rVV10 is usually too narrow, so it needn't be nearer the real one than the gap without.", "The magnetic orders were compared without spin–orbit coupling, which is strong on Re, and can change which is lowest.", "r²SCAN+rVV10 can choose the wrong magnetic order, or give one to a crystal that really has none."], "caution": "Some of these results are doubtful; see the notes after them.", "structure": {"cell": {"a": 6.871, "c": 17.711}, "sites": [["Ag", "6c", 0, 0, 0.3051], ["Re", "3a", 0, 0, 0], ["Br", "18f", 0.0317, 0.3127, 0.083]], "relaxed_in": "r²SCAN+rVV10", "before_relaxation": {"source": "a calculated one, made by putting other elements into a structure from the Materials Project or the Crystallography Open Database and relaxing it with the learned potential PET-OMat", "space_group": "R-3", "cell": {"a": 7.089, "c": 19.177}, "sites": [["Ag", "6c", 0, 0, 0.3308], ["Re", "3a", 0, 0, 0], ["Br", "18f", 0.0043, 0.2945, 0.0762]]}}, "values": {"formation_energy_eV_per_atom": -0.43, "energy_above_hull_meV_per_atom": 0, "cohesive_energy_eV_per_atom": 3.01, "band_gap_eV": 1.39, "gap_is_direct": false, "least_direct_gap_eV": 1.44, "density_g_per_cm3": 6.06, "volume_Å3_per_atom": 26.82, "magnetic_order": "antiferromagnetic", "kind_of_order_is_decided_in_this_method": true, "net_moment_μB_per_formula_unit": 0.0, "formation_energy_with_spin_orbit_eV_per_atom": -0.419, "band_gap_with_spin_orbit_eV": 1.26, "dimensions_of_bonding": 2, "is_polar": false, "nearest_neighbours_Å": {"Re–Br": 2.52, "Ag–Br": 2.76}, "neighbours": {"Ag": "6 Br (3 at 2.76 and 3 at 3.01 Å) [AgBr₆ octahedron, angles 77 to 108°]", "Re": "6 Br at 2.52 Å [ReBr₆ octahedron]", "Br": "1 Re at 2.52 Å and 2 Ag at 2.76 and 3.01 Å"}, "shortest_distances_of_other_pairs_Å": {"Ag–Re": 4.0}, "lowest_mixture_of_other_formulas": [{"formula": "Ag5Br6", "space_group": "C2/m", "share_of_atoms": 0.489, "formation_energy_eV_per_atom": -0.418, "structure_is_from": "Alexandria"}, {"formula": "ReBr4", "space_group": "P2/c", "share_of_atoms": 0.333, "formation_energy_eV_per_atom": -0.393, "structure_is_by_analogy": true}, {"formula": "ReBr3", "space_group": "R-3m", "share_of_atoms": 0.178, "formation_energy_eV_per_atom": -0.439, "structure_is_by_analogy": true}], "energy_above_that_mixture_meV_per_atom": -17}, "notes_on_the_results": {"notes": ["The crystal's relaxation moved far from the starting structure.", "Through its 6 Br, Ag shares edges with 3 Ag and 3 Re. Through its 6 Br, Re shares edges with 6 Ag.", "The strongest bonds, judged by their lengths, form layers, and the shortest contact between those is Br–Br at 3.74 Å.", "A non-collinear magnetic order, of which none was calculated, is likely to be lower.", "In its magnetic order, a distortion shifts atoms by up to 0.01 Å, which is averaged out in the structure that is given."]}, "run_times": {"relaxation_and_ground_state": ["Our DFT code, r²SCAN+rVV10 single point, 6 runs: from 6 s (9 atoms, 50 k-points, light settings) to 12 s (18 atoms, 25 k-points, spin-polarised, light settings) on 4 vCPUs (AMD EPYC), summing to 53 s.", "Our DFT code, r²SCAN+rVV10 single point, 6 runs (spin-polarised, light settings): from 8 s (18 atoms, 50 k-points) to 15 s (18 atoms, 64 k-points) on 16 vCPUs, summing to 70 s.", "Our DFT code, r²SCAN+rVV10 relaxation, 3 runs (spin-polarised): from 9 s (9 atoms, 50 k-points, 8 steps) to 45 s (18 atoms, 90 k-points, 4 steps) on 16 vCPUs, summing to 63 s.", "Our DFT code, r²SCAN+rVV10 single point with band energies, 3 runs (18 atoms, spin-polarised): from 10 s (18 k-points, bands at 12 k-points) to 42 s (90 k-points, bands at 90 k-points) on 16 vCPUs (AMD EPYC), summing to 92 s.", "Our DFT code, r²SCAN+rVV10+SOC single point with band energies, 2 runs (18 atoms, 18 k-points): 31 s (with a search for the band edges over many further k-points) and 37 s (bands at 12 k-points) on 16 vCPUs (AMD EPYC).", "Together these used 82 vCPU-minutes."]}}